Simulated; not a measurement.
{"formula": "Ca3Rh8B6", "space_group": "Fmmm", "property": "dilute substitutional solute", "of": {"solute": "Zn"}, "method": {"name": "r²SCAN supercell, relaxed in a fixed cell and corrected for its strain", "program": "dft", "known_error": "In pure non-magnetic metals, plain r²SCAN missed 22 measured heats of solution by 0.13 eV on average and up to 0.5, 32 changes of volume by 0.6 Å³ and up to 3.8, with transition metals' the worst, and 18 bindings with a vacancy by 0.07 eV and up to 0.2, and all three heats at saturation were 0.3 to 0.7 eV too high; no compound was checked."}, "notes": ["One atom of Zn took the place of one of B or Ca or Rh in a supercell of 51 atoms that repeats every 9.6 Å, and the atoms were relaxed in the fixed cell. Each of seven unlike sites was calculated.", "An element's sites are numbered in the order in which the structure lists them."], "structure": {"cell": {"a": 5.499, "b": 9.725, "c": 17.01}, "sites": [["Ca", "4a", 0, 0, 0], ["Ca", "8i", 0, 0, 0.1821], ["Rh", "8f", 0.25, 0.25, 0.25], ["Rh", "8i", 0, 0, 0.4136], ["Rh", "16j", 0.25, 0.25, 0.0848], ["B", "8h", 0, 0.3335, 0], ["B", "16m", 0, 0.16, 0.3288]], "relaxed_in": "r²SCAN", "starting_structure": "a measured one from the Crystallography Open Database"}, "values": {"replaces": "B", "site": ["B", "16m", 0, 0.16, 0.3288], "heat_of_solution_from_its_element_eV": 0.14, "chemical_potential_of_the_replaced_atom_for_that_heat_from_its_element_eV": -1.11, "heat_of_solution_at_saturation_eV": 0.79, "change_of_volume_Å3_per_solute_atom": 9.4}, "ground_state": {"method": "r²SCAN", "program": "dft", "energy_above_hull_meV_per_atom": 0, "magnetic_order": "none"}, "notes_on_the_results": {"notes": ["Its heat of solution on B2 is 0.14 eV, counted from hcp Zn (space group P6_3/mmc). That is for the growth of the host that favours the solute most, with a chemical potential, counted from the element at 0 K, of −1.11 eV for B, in equilibrium with solid Ca₇Rh₂₀B₁₄ from the Materials Project and solid Ca₅Rh₂ from Alexandria. The heat would be 0.41 eV on Ca1, 0.44 eV on B1, 0.70 eV on Ca2, 1.04 eV on Rh3, 1.18 eV on Rh2 and 2.03 eV on Rh1, in the growth that favours each. So those differences needn't be site preferences. The Zn prefers the site of B2 to that of Rh3 by 1.04 eV where the host is grown poorest in B, the site of Ca1 to that of B2 by 0.53 eV where it is poorest in Ca, and the site of Ca1 to that of B2 by 0.11 eV where it is poorest in Rh. At saturation the heat on B2 is 0.79 eV, with chemical potentials, counted from the elements at 0 K, of −0.57 eV for Zn and −1.02 eV for B, in equilibrium with solid Ca₇Rh₂₀B₁₄ from the Materials Project, solid CaRhZn from Alexandria and solid CaRh₂Zn₃ (structure by analogy). That heat depends on how stable solid CaRhZn and solid CaRh₂Zn₃ really are, for which only a predicted structure was used. The higher the heat at saturation, the less dissolves.", "With the Zn on B2, relaxing moves the nearest atoms: 5 Rh by 0.05 to 0.36 Å outwards. The Zn ends 0.52 Å off the site, and as nearest neighbours has 5 Rh at 2.30 to 2.57 Å and 1 B at 2.50 Å. By the cell's stress and the host's bulk modulus, each atom of Zn would swell the crystal by 9.4 Å³, or 70% of a mean atom's volume. For the fixed cell's strain, 0.05 eV has been taken off its energy there. For a large misfit, larger cells changed the heats by up to 0.2 eV in our three tests, and may change them by more. This state has no moments, and no run started with one on the solute.", "On Ca1 the Zn would change the volume by −2.9 Å³, ends 0.63 Å off the site, and has 6 Rh at 2.62 to 2.91 Å, 2 B at 2.72 to 2.78 Å and 2 Ca at 3.02 Å. On B1 it would change the volume by +14.5 Å³, and has 6 Rh at 2.36 to 2.42 Å. On Ca2 it would change the volume by −4.3 Å³, and has 8 B at 2.51 to 3.36 Å, 10 Rh at 2.78 to 3.51 Å and 3 Ca at 3.31 to 3.37 Å. On Rh3 it would change the volume by +0.3 Å³, and has 4 B at 2.24 to 2.30 Å and 2 Rh at 2.67 Å.", "No site between the atoms was calculated. Each cell was relaxed again after the Zn had been pushed 0.3 Å off its place, so that no symmetry could hold it. That lowered the cell's energy by 0.12 eV for the lone Zn on Ca1, and the results above are for that form. A lower form may still have been missed. Zero-point motion and the entropy of vibrations are left out."]}, "run_times": {"this_property": ["Choice of a supercell: 2 s on 16 vCPUs (Intel Xeon).", "r²SCAN single point, 19 runs: from 12 s (17 atoms, 648 k-points) to 4.1 min (51 atoms, 6×6×6 k-mesh) on 16 vCPUs (AMD EPYC), summing to 20 min.", "r²SCAN relaxation in a fixed cell, 22 runs (51 atoms, 3×3×3 k-mesh): from 15 s (4 steps) to 87 s (5 steps) on 16 vCPUs, summing to 13 min.", "Together these used 8.8 vCPU-hours.", "Its runs, timed or not, include those on the perfect crystal, but not any shared ones behind its elements' energies and its competing phases."]}}